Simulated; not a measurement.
{"formula": "Rb2NpZrO6", "space_group": "Fm-3m", "property": "orbital make-up of the electronic states", "method": {"name": "r²SCAN+U (U = 1 eV on Np), with Löwdin's projections of the states", "program": "dft", "known_error": "We haven't tested it with a U on an f shell, and without a U another choice of orbitals often changes a share by 10 to 60% of itself, and typically moves a centre by 0.1 eV, or by 0.3 for an early metal's d and 0.7 for a metal's p."}, "notes": ["The DFT code projects the states on free atoms' orbitals, made orthogonal by Löwdin's method, and our own script averages over energy, so counts and shares are approximate.", "A shell's centre is the mean energy of the middle 80% of its filled states, over all its element's atoms, and its marks are the means around their 10% and 90% points. Its count includes its share of the bonds, so a formally empty shell has one too.", "What a shell has below the lowest energy that is counted, as in the 2s bands of N, O and F, is left out, so its count can be short.", "Energies are from the valence-band top, and states are counted down to −12 eV, or −17 for Rb 4p. A shell may have gaps between its marks, so its centre is a mean and needn't be a level. Weight in a distant band can pull a mark far out, and the centre too.", "The U lowers the filled states of the shell that it acts on and raises the empty ones, so these figures depend on its size.", "In reality the 5f states of Np are much changed by spin–orbit coupling and by correlation, which are left out, so their figures are only a rough guide.", "The shares of the highest filled and the lowest empty state are means over any states that are degenerate with them. Those within 0.3 eV can differ, since a flatter band nearby can outweigh that state.", "The rest of the states lies in shells that aren't named, such as most elements' outer s, or in no orbital, as between the atoms. Most metals' empty p shells aren't projected on, so their neighbours' counts and shares take in part of that weight.", "The d shell of Np is wide enough to take in part of the neighbours' states, so its weight in the filled states can be too high.", "These states are calculated without spin–orbit coupling, which would split Rb 4p.", "The remaining notes are on the crystal's structure and ground state.", "The ground state's moments on neptunium are the spins alone, without the orbital moments that spin–orbit coupling brings. The real moments on neptunium, and their order, may be quite different, or they may vanish.", "With spin–orbit coupling a gap in r²SCAN+U is usually too narrow, so it needn't be nearer the real one than the gap without.", "r²SCAN+U can choose the wrong magnetic order, or give one to a crystal that really has none."], "caution": "The crystal's structure or ground state is in some doubt; see the notes after the results.", "values": {"filled_shells": {"Rb 4p": {"electrons_per_atom": 5.9, "centre_eV": -8.32, "lower_mark_eV": -8.5, "upper_mark_eV": -7.5}, "Np 6d": {"electrons_per_atom": 1.7, "centre_eV": -2.75, "lower_mark_eV": -5.7, "upper_mark_eV": -1.8}, "Np 5f": {"electrons_per_atom": 3.5, "centre_eV": -1.31, "lower_mark_eV": -2.5, "upper_mark_eV": -0.3}, "Zr 4d": {"electrons_per_atom": 1.7, "centre_eV": -2.63, "lower_mark_eV": -4.3, "upper_mark_eV": -1.3}, "O 2p": {"electrons_per_atom": 4.8, "centre_eV": -1.68, "lower_mark_eV": -3.4, "upper_mark_eV": -0.3}}, "shares_within_0.3_eV_of_the_valence_band_top_percent": {"O 2p": 91, "Np 5f": 4, "the rest": 4}, "shares_within_0.3_eV_of_the_conduction_band_bottom_percent": {"Np 5f": 83, "O 2p": 9, "Zr 4d": 6, "the rest": 1}, "shares_of_the_highest_filled_state_percent": {"O 2p": 99, "the rest": 1}, "shares_of_the_lowest_empty_state_percent": {"Np 5f": 84, "Zr 4d": 10, "O 2p": 5, "the rest": 2}}, "structure": {"cell": {"a": 8.416}, "sites": [["Rb", "8c", 0.25, 0.25, 0.25], ["Np", "4a", 0, 0, 0], ["Zr", "4b", 0.5, 0.5, 0.5], ["O", "24e", 0.2478, 0, 0]], "relaxed_in": "r²SCAN+U (U = 1 eV on Np)", "starting_structure": "a calculated one from the Alexandria database"}, "ground_state": {"method": "r²SCAN+U", "program": "dft", "energy_above_hull_meV_per_atom": 45, "magnetic_order": "antiferromagnetic"}, "notes_on_the_results": {"notes": ["The highest energy at which Rb 4p holds most of the states is −8.13 eV, and the next band begins 3.95 eV above that.", "The remaining notes are on the crystal's structure and ground state.", "The electrons with a U may settle in several states, and this is the lowest that a search found in this cell."]}, "run_times": {"this_property": ["r²SCAN+U single point with density of states (20 atoms, 5×5×5 k-mesh, 11×11×11 k-mesh for the density of states, spin-polarised): 1.7 min on 16 vCPUs (Intel Xeon)."]}}